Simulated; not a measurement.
{"formula": "SrMg2V2O8", "space_group": "I4_1cd", "property": "lattice thermal conductivity", "of": {"temperature_K": 300}, "method": {"name": "the phonons' Boltzmann equation with three-phonon, four-phonon and isotope scattering, and wave-like tunnelling between branches, on forces from r²SCAN", "program": "The DFT code, phono3py 4.13 and FourPhonon 1.3, with our own scripts for the force constants", "known_error": "In our test of r²SCAN near 300 K on 44 crystals that are bonded in three dimensions, it lay typically 13% above single crystals' measured values and 50% above polycrystals', and one in ten was off by a factor of 2."}, "notes": ["The crystal is taken as perfectly ordered, and any mixing of its elements on one kind of site, as in a solid solution, would usually lower the conductivity, and greatly if their masses differ widely.", "The conductivity is a mean over directions, for the perfect lattice as it is at 0 K, whether or not that survives to this temperature.", "The force constants were fitted to the forces in 36 randomly displaced supercells, with Born charges found by perturbation theory with r²SCAN.", "The strongest bonds set the cubic forces' share, which says little of a loosely held atom.", "The carriers' medians are weighted by the heat that each mode carries, and that of the free path needn't be the product of the other two. These medians follow whichever modes still carry the heat, so more scattering can raise them.", "Branches are counted from the lowest at each wavevector.", "The phonons' mesh has 90 wavevectors, and a listed mode's share of the heat is that of all its equivalent wavevectors together. The modes nearest Γ also stand for the longer waves that the mesh misses, so their shares, and those of the lowest frequencies, depend on the mesh.", "Tunnelling between branches is in the conductivity, and is left out of the shares of the heat and of the medians.", "Wavevectors q are in the reciprocal axes of the conventional cell.", "The remaining notes are on the crystal's structure and ground state.", "In our tests on thirteen oxides of pentavalent V, the gap in r²SCAN was from 13% narrower than the measured one to 30% wider, and more often wider."], "values": {"conductivity_W_per_m_K": 1.8, "conductivity_by_axis_W_per_m_K": {"a": 1.5, "b": 1.5, "c": 2.3}, "isotopically_pure_conductivity_W_per_m_K": 1.8, "conductivity_in_100_nm_grains_W_per_m_K": 1.6, "conductivity_by_axis_within_one_100_nm_grain_W_per_m_K": {"a": 1.4, "b": 1.4, "c": 2.1}, "frequency_below_which_heat_is_carried_in_100_nm_grains_cm-1": {"50%": 63, "90%": 319}, "percent_of_heat_by_the_lowest_three_branches_in_100_nm_grains": 51, "lattice_thermal_diffusivity_mm2_per_s": 0.71, "isochoric_heat_capacity_MJ_per_m3_K": 2.5, "heat_carriers": {"median_free_path_nm": 9.8, "median_speed_km_per_s": 2.4, "median_lifetime_ps": 4.1, "percent_of_heat_capacity_that_carries_half_the_heat": 0.64}, "frequency_below_which_heat_is_carried_cm-1": {"50%": 54, "90%": 298}, "percent_of_heat_by_frequency_cm-1": {"0 to 50": 45, "50 to 100": 20, "100 to 150": 12, "150 to 200": 6, "200 to 250": 4, "250 to 300": 4, "300 to 350": 3, "350 to 400": 3, "over 400": 4}, "percent_of_heat_by_branch": {"1": 25, "2": 24, "3": 9, "4": 2, "5": 1, "6": 0, "7 to 156": 39}, "modes_that_carry_the_most_heat": [{"branch": 1, "at": "q = (1/3, 0, 0)", "equivalent_wavevectors": 4, "frequency_cm-1": 31, "speed_km_per_s": 3.2, "lifetime_ps": 14, "percent_of_heat": 8.0}, {"branch": 2, "at": "q = (1/3, 0, 1/5)", "equivalent_wavevectors": 8, "frequency_cm-1": 43, "speed_km_per_s": 3.2, "lifetime_ps": 8.1, "percent_of_heat": 7.3}, {"branch": 1, "at": "q = (1/3, 0, 1/5)", "equivalent_wavevectors": 8, "frequency_cm-1": 41, "speed_km_per_s": 3.0, "lifetime_ps": 7.6, "percent_of_heat": 6.2}, {"branch": 2, "at": "q = (1/3, 0, 0)", "equivalent_wavevectors": 4, "frequency_cm-1": 33, "speed_km_per_s": 3.3, "lifetime_ps": 10, "percent_of_heat": 6.2}, {"branch": 3, "at": "q = (1/3, 0, 0)", "equivalent_wavevectors": 4, "frequency_cm-1": 54, "speed_km_per_s": 4.4, "lifetime_ps": 4.2, "percent_of_heat": 4.5}, {"branch": 1, "at": "q = (0, 0, 1/5)", "equivalent_wavevectors": 2, "frequency_cm-1": 30, "speed_km_per_s": 3.6, "lifetime_ps": 14, "percent_of_heat": 4.1}, {"branch": 2, "at": "q = (0, 0, 1/5)", "equivalent_wavevectors": 2, "frequency_cm-1": 30, "speed_km_per_s": 3.6, "lifetime_ps": 14, "percent_of_heat": 4.1}, {"branch": 3, "at": "q = (0, 0, 1/5)", "equivalent_wavevectors": 2, "frequency_cm-1": 46, "speed_km_per_s": 5.1, "lifetime_ps": 5.0, "percent_of_heat": 3.0}], "heat_capacity_weighted_anharmonic_linewidth_percent_of_frequency": 2.7, "cubic_forces_at_classical_thermal_displacements_percent_of_harmonic": 14, "four_phonon_percent_of_heat_carrying_phonons_scattering": 14, "tunnelling_percent_of_conductivity": 42}, "structure": {"cell": {"a": 12.23, "c": 8.446}, "sites": [["Sr", "8a", 0, 0, 0], ["Mg", "16b", 0.1662, 0.1688, 0.2825], ["V", "16b", 0.0807, 0.2604, 0.9129], ["O", "16b", 0.001, 0.1723, 0.3165], ["O", "16b", 0.0024, 0.3538, 0.5032], ["O", "16b", 0.157, 0.1821, 0.043], ["O", "16b", 0.16, 0.3305, 0.7763]], "relaxed_in": "r²SCAN", "starting_structure": "a calculated one from the Materials Cloud three-dimensional crystals database, as copied in the data set Massive Atomic Diversity"}, "ground_state": {"method": "r²SCAN", "program": "dft", "energy_above_hull_meV_per_atom": 0, "magnetic_order": "none"}, "notes_on_the_results": {"notes": ["The conductivity would be 13% higher without four-phonon scattering, and unchanged in the relaxation-time approximation.", "Our own correction for the longest sound waves, which phono3py's mesh samples poorly, gives 11% of the conductivity.", "The grains' walls are taken to scatter every phonon. The conductivity in grains includes 0.75 W/(m K) of tunnelling, which was calculated again with the walls' scattering added to the modes' widths. The values by axis within one grain include tunnelling.", "Tunnelling isn't calculated again for the mean values without four-phonon scattering and with one isotope of each element, but is held at 0.75 W/(m K).", "By the fitted force constants, the lowest optical mode at Γ is 56 cm⁻¹, with 45% of its kinetic energy on Sr, 27% on O and 26% on V; and the lowest mode of the waves that double the cell, at q = (1/2, 1/2, 0), is 51 cm⁻¹, with 64% of its kinetic energy on Sr, 18% on O and 14% on V. A mode can be low because its atoms are heavy, so these shares needn't show which atom is held most loosely.", "A separate calculation of its harmonic spectrum, by frozen waves, found no imaginary mode at its own wavevectors."]}, "run_times": {"this_property": ["Drawing of randomly displaced supercells: 8 s on 4 vCPUs (AMD EPYC).", "r²SCAN single point, 40 runs: from 12 s (156 atoms, 1 k-point) to 1.8 min (260 atoms, 4 k-points) on 16 vCPUs (AMD EPYC), summing to 27 min.", "r²SCAN DFPT permittivity and Born charges with their ground state (52 atoms, 3×3×3 k-mesh, further k-points of its own for the field's response): 2.3 min on 4 vCPUs (Intel Xeon 6975P-C).", "phono3py and FourPhonon, phonon Boltzmann transport with three-phonon scattering and randomly sampled four-phonon processes, after a fit of force constants to given forces (52 atoms, 90 three-phonon q-points): 7.5 min on 16 vCPUs (AMD EPYC).", "Together these used 9.4 vCPU-hours."]}}